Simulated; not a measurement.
{"material": "anatase TiO₂ with 1 La for Ti and 1 Cl for O in 8 formula units, in the lowest arrangement found, stress-free", "wanted": "its permittivity, soft modes and gap, as a capacitor's dielectric", "series": ["anatase TiO₂ with 1 M for Ti and 1 Cl for O in 8 formula units, in the lowest arrangement found, stress-free: M changes", "anatase TiO₂ with 1 La for Ti in 8 formula units, made neutral, in the lowest arrangement found, stress-free: what makes it neutral changes", "anatase TiO₂ with n times 1 La for Ti and 1 Cl for O, in the lowest arrangement found, stress-free: the share changes"], "method": "Plane-wave PAW DFT in VASP 6.6.1 (a patched build, r10), at 0 K and without spin, in a neutral periodic cell, Ti₇LaO₁₅Cl. It has a cutoff of 600 eV, mostly the GW potentials, a correction for Pulay stress, and 8 k-points, moved a quarter of a step off Γ. The learned potential PET-MAD relaxed all 5 distinct arrangements of the added and missing atoms. It then searched for distortions from 184 shaken starts, and PBEsol relaxed its lowest 3 minima and went on from the lowest. The arrangements had two searches, of which the second and longer favoured symmetric ones, and replaced the first only if PBEsol put it 3 meV per formula unit lower. Each functional relaxed the atoms and the lattice itself, and went on downhill wherever a vibration at Γ was unstable, alone or with a strain, whose stiffness was taken from the learned potential. So only distortions with this cell's period were tried. Force constants are by central differences: along all 69 directions in PBEsol, and along the soft and polar ones (17 in r²SCAN+rVV10 and 20 in the LDA) in the others, with PBEsol's between the rest. Optical permittivities and Born charges are by perturbation theory, which VASP doesn't have for meta-GGAs. So each permittivity that is labelled r²SCAN+rVV10 has that functional's structure and forces, but PBEsol's optical part and Born charges on that structure. For fields of 1 MV/cm, the atoms are relaxed at fixed strain under the field's forces on their zero-field Born charges, with the symmetry that the field leaves. Gaps are on a finer mesh through Γ. A hybrid's is for the r²SCAN+rVV10 structure, as PBEsol's gap there plus the hybrid's change from it on a coarse mesh. The dielectric-dependent hybrid is PBE0 with its share of exact exchange set to 1 over PBEsol's mean optical permittivity there.", "definitions": "Permittivities are relative and at fixed strain, for one domain with classical ions at 0 K, and have no part from moving walls, hopping defects or carriers. a, b and c are the conventional axes of the ideal anatase structure, as this cell deforms them. Where it shears them, values along a, b and c are along the three perpendicular directions that lie nearest to them. A mean is a third of the trace. A numerical range is for every force constant being 0.1 eV/Å² stiffer or softer, and a permittivity is given as over a value where a direction that carries a dipole is too flat to resolve. The permittivity between two fields is the change in electric displacement over the change in field, each applied to the relaxed cell. An axis's soft mode is the lowest transverse vibration that gives at least a tenth of the ions' permittivity along it, or else the one that gives most. Where several give about a tenth, a slight change in the forces can change which that is. A negative frequency is an imaginary one. A polar distortion is one that allows a polarisation which the ions on their ideal sites wouldn't, and may be only a dopant's off-centring. Shifts are from the nearest ideal sites, less the anions' mean shift. Their polarisation has no part from the electrons, and includes that of the atoms that move around a dopant or vacancy, which isn't ferroelectricity. Space groups hold within 0.012 Å, and coordinations are Hoppe's effective ones. A cell's framework is the bonds of the cations on Ti's sites, up to 1.3 times each one's mean length. The cell counts as its phase while it keeps most of the ideal framework's bonds, gains few others, and keeps roughly its shape, so it may be tilted, distorted, or rebuilt around a dopant.", "known_errors": ["Against measurements, where the first method is judged by marks that were set beforehand. In these checks alone, a cell with any polar distortion counts as having a 1/ε of 0, since none of the measured crystals is ferroelectric.", "1/ε of rutile, anatase, SnO₂ and GeO₂ at room temperature, in r²SCAN+rVV10, PBEsol and the LDA: 7 values are off by a mean 27%, 31% and 21%, or with signs −23%, −31% and −19% (mark 20%). That misses.", "1/ε of rutile, titanates and BaZrO₃ under 50 K, in r²SCAN+rVV10, PBEsol and the LDA: 6 values are off by a mean 32%, 49% and 31%, or with signs −27%, −49% and −2.7% (mark 20%). That misses.", "1/ε between undoped oxides or their axes, in r²SCAN+rVV10, PBEsol and the LDA: 20 changes are off by 23%, 24% and 26% of their mean size (mark 50%); the sign is right in 20, 20 and 20 of 20 (mark 80%). That passes. Scored again afterwards, with each polar cell's own permittivity: 20 changes are off by 24%, 26% and 26% of their mean size; the sign is right in 20, 19 and 20 of 20.", "1/ε with doping or alloying, in rutile, perovskites and MgO, where Al in rutile has only a sign, in r²SCAN+rVV10, PBEsol and the LDA: 7 changes are off by 132%, 122% and 136% of their mean size (mark 50%); the sign is right in 8, 5 and 7 of 10 (mark 80%). That misses. Scored again afterwards, with each polar cell's own permittivity: 7 changes are off by 62%, 72% and 63% of their mean size; the sign is right in 8, 6 and 7 of 10.", "SrTiO₃'s permittivity between ±1 MV/cm at room temperature, from a fit that is probably extrapolated, and which of two directions in rutile a field lowers more, in r²SCAN+rVV10, PBEsol and the LDA: 1 value is off by 39%, 54% and 17%, or with signs 39%, 54% and 17% (mark 30%); the sign is right in 1, 1 and 1 of 1 (mark 100%). That misses.", "Undoped oxides' soft modes at room temperature, in r²SCAN+rVV10, PBEsol and the LDA: 11 values are off by a mean 17%, 27% and 15%, or with signs −14%, −27% and −9% (mark 15%). That misses.", "Undoped oxides' lattice constants at room temperature, in r²SCAN+rVV10, PBEsol and the LDA: 12 values are off by a mean 0.2%, 0.3% and 1.2%, or with signs −0.2%, −0.3% and −1.2% (mark 0.5%). That passes.", "Undoped oxides' optical permittivity, which for the first method is PBEsol's on its structure, in r²SCAN+rVV10, PBEsol and the LDA: 7 values are off by a mean 15%, 16% and 15%, or with signs 15%, 16% and 15% (mark 10%). That misses.", "Undoped oxides' gaps, mostly optical ones, in HSE06, the dielectric-dependent hybrid, r²SCAN+rVV10, PBEsol and the LDA: 18 values are off by a mean 8%, 6%, 29%, 42% and 40%, or with signs −2.6%, 3.0%, −29%, −42% and −40% (mark 10%); 11 changes are off by 38%, 20%, 38%, 48% and 43% of their mean size (mark 50%); the sign is right in 10, 11, 10, 9 and 10 of 11 (mark 80%). That passes.", "A ferroelectric cell's permittivity is that of one frozen domain. So a dopant or strain that makes it more polar can lower it here, and yet raise it at room temperature, by bringing the Curie point nearer. No such permittivity has a check against measurements.", "A finer k-mesh moved a soft mode's force constant by up to 0.1 eV/Å² in rutile, anatase and SrTiO₃, which is about 3% of a permittivity of 100, and 30% of one of 1,000. Equivalent axes can differ by as much. Four cases were repeated whole on finer meshes, which moved their gaps by under 1%.", "In the first 63 repeats in Quantum ESPRESSO, with other potentials, PBEsol's 1/ε differed by a median 3%. Soft crystals differed more: KTaO₃'s permittivity was about 330 here and 2,500 there, and BaO's 109 and 75.", "A doped cell is one arrangement, and not an average over them. So the arrangement, and the cell's shape, can decide the sign of a change, and of a trend with the share.", "The learned potential slightly favours polar forms. Of the first 135 cells that were searched again from another seed, two ended lower, by 1 and 4 meV per formula unit. "], "doubts": ["Some of these results are doubtful; see the notes after them."], "static_permittivity_along_a_b_c": {"r²SCAN+rVV10": [33.9, 22.3, 22.8], "PBEsol": [35.3, 23.1, 23.3], "LDA": [40.2, 24.0, 23.3]}, "mean_static_permittivity": {"r²SCAN+rVV10": 26.3, "PBEsol": 27.3, "LDA": 29.1}, "optical_permittivity_along_a_b_c": {"PBEsol on the r²SCAN+rVV10 structure": [6.04, 5.42, 5.52], "PBEsol": [5.99, 5.4, 5.5], "LDA": [6.2, 5.61, 5.69]}, "along a (the most polarisable axis in PBEsol)": {"static_permittivity's_numerical_range": {"r²SCAN+rVV10": [33.4, 34.4], "PBEsol": [34.5, 36.5], "LDA": [35.6, "no upper bound"]}, "permittivity_between_fields_of_±1_MV_per_cm": {"r²SCAN+rVV10": 33.8, "PBEsol": 35.1, "LDA": 37.2}, "polarisation_gained_in_each_field_uC_per_cm2": {"r²SCAN+rVV10": [2.9, 2.9], "PBEsol": [3.02, 3.02], "LDA": [3.21, 3.21]}, "energy_stored_in_each_field_J_per_cm3": {"r²SCAN+rVV10": [1.45, 1.45], "PBEsol": [1.5, 1.5], "LDA": [1.59, 1.59]}}, "soft_mode_along_a_b_c_per_cm": {"r²SCAN+rVV10": [298, 247, 274], "PBEsol": [287, 237, 268], "LDA": [15, 243, 396]}, "its_share_of_the_ions'_permittivity": {"r²SCAN+rVV10": [0.37, 0.13, 0.13], "PBEsol": [0.35, 0.11, 0.12], "LDA": [0.16, 0.14, 0.15]}, "the_cell's_lowest_and_highest_optical_vibration_per_cm": {"PBEsol": [20, 851]}, "gap_eV": {"r²SCAN+rVV10": 2.8, "PBEsol": 2.41, "LDA": 2.28, "HSE06": 3.94, "dielectric-dependent hybrid": 4.01}, "dielectric-dependent_hybrid's_share_of_exact_exchange": 0.177, "space_group": {"r²SCAN+rVV10": "Cm, with a polar distortion", "PBEsol": "Cm, with a polar distortion", "LDA": "Cm, with a polar distortion"}, "a_b_c_A": {"r²SCAN+rVV10": [3.74, 4.216, 9.897], "PBEsol": [3.74, 4.22, 9.906], "LDA": [3.72, 4.092, 9.883]}, "angles_deg": {"r²SCAN+rVV10": [94.2, 90.0, 90.0], "PBEsol": [94.0, 90.0, 90.0], "LDA": [94.2, 90.0, 90.0]}, "volume_per_formula_unit_A3": {"r²SCAN+rVV10": 38.91, "PBEsol": 38.98, "LDA": 37.51}, "mean_polar_shift_of_Ti_along_a_b_c_A": {"r²SCAN+rVV10": [0.0, 0.125, -0.081], "PBEsol": [0.0, 0.129, -0.076], "LDA": [0.0, 0.091, -0.078]}, "polarisation_of_the_ions'_shifts_by_formal_charges_uC_per_cm2": {"r²SCAN+rVV10": 24.5, "PBEsol": 24.0, "LDA": 26.7}, "what_explains_them_in_r²SCAN+rVV10": {"by_element": {"La": {"mean_bond_A": 2.406, "shortest_bond_A": 2.27, "coordination": 5.4, "largest_shift_A": 1.49, "mean_PBEsol_born_charge_along_a_b_c_e": [4.6, 4.39, 4.33]}, "Ti": {"mean_bond_A": 1.903, "shortest_bond_A": 1.764, "coordination": 4.8, "largest_shift_A": 0.6, "mean_PBEsol_born_charge_along_a_b_c_e": [6.22, 5.17, 5.32]}, "Cl": {"largest_shift_A": 0.24, "mean_PBEsol_born_charge_along_a_b_c_e": [-0.54, -2.54, -1.35]}, "O": {"largest_shift_A": 1.0, "mean_PBEsol_born_charge_along_a_b_c_e": [-3.18, -2.54, -2.68]}}, "framework's_bonds": {"ideal": 48, "lost": 4, "new": 3}, "valence_edge": {"over_the_mean_potential_at_the_oxygen_cores_eV": 122.4, "elements'_shares": {"O": 0.76, "Cl": 0.21}}, "conduction_edge": {"over_the_mean_potential_at_the_oxygen_cores_eV": 125.2, "elements'_shares": {"Ti": 0.96}}}, "changes": {"from": "anatase TiO₂, stress-free", "1000 over the mean static permittivity": {"r²SCAN+rVV10": 17.0, "PBEsol": 17.4, "LDA": 11.9, "methods_agree_on_the_sign": "yes"}, "the permittivity between fields of ±1 MV/cm along the most polarisable axis": {"r²SCAN+rVV10": -23.5, "PBEsol": -27.5, "LDA": -15.9, "methods_agree_on_the_sign": "yes"}, "the gap, in eV": {"r²SCAN+rVV10": 0.25, "PBEsol": 0.27, "LDA": 0.17, "HSE06": 0.25, "dielectric-dependent hybrid": 0.51, "methods_agree_on_the_sign": "yes"}}, "r²SCAN+rVV10_structure": {"cell_A": [[3.74, 4.213, -0.151], [3.74, -4.213, 0.151], [0.0, 0.368, -9.89]], "fractional_positions": {"La": "0.8475 0.6525 0.5775", "Ti": "0.4685 0.0315 0.5280; 0.2724 0.2276 0.2399; 0.0431 0.9667 0.9918; 0.3033 0.6939 0.7720; 0.8061 0.1967 0.7720; 0.6902 0.8098 0.2185; 0.5333 0.4569 0.9918", "Cl": "0.9774 0.5226 0.3001", "O": "0.0385 0.4615 0.7505; 0.0197 0.9742 0.7971; 0.4847 0.0153 0.1949; 0.2469 0.2531 0.0231; 0.2973 0.2027 0.4242; 0.5690 0.9310 0.7173; 0.9921 0.0112 0.1915; 0.2464 0.7705 0.5826; 0.2686 0.7582 0.9588; 0.5258 0.4803 0.7971; 0.7295 0.2536 0.5826; 0.7635 0.7365 0.0243; 0.6456 0.8544 0.4138; 0.7418 0.2314 0.9588; 0.4888 0.5079 0.1915"}}, "notes_on_the_results": {"doubts": ["The anatase cell is partly rebuilt, since its framework has 3 bonds that the ideal phase lacks.", "In the LDA a vibration that carries a dipole is so soft that the static permittivity along a (the most polarisable axis in PBEsol) is uncertain by more than 20%.", "In r²SCAN+rVV10, PBEsol and the LDA a vibration is so flat that the space group, and the directions of any tilts or polarisation, aren't settled."]}, "run_times": ["a search with the learned potential PET-MAD (24 atoms): 106 s on 16 vCPUs (Intel Xeon).", "a search with the learned potential PET-MAD (24 atoms): 385 s on 32 vCPUs (AMD EPYC).", "PBEsol relaxation in VASP, 4 runs (24 atoms): 236 to 365 s each on 16 vCPUs (AMD EPYC, Intel Xeon).", "PBEsol forces on displaced atoms in VASP, 4 runs (24 atoms): 1,267 to 1,516 s each on 16 vCPUs (AMD EPYC, Intel Xeon).", "r²SCAN+rVV10 relaxation in VASP (24 atoms): 947 s on 16 vCPUs (AMD EPYC).", "PBEsol permittivity and Born charges by perturbation theory in VASP, 2 runs (24 atoms): 967 to 1,144 s each on 16 vCPUs (AMD EPYC).", "r²SCAN+rVV10 forces on displaced atoms in VASP, 3 runs (24 atoms): 746 to 1,453 s each on 16 vCPUs (AMD EPYC).", "r²SCAN+rVV10 relaxation under constant forces in VASP (24 atoms): 1,144 s on 16 vCPUs (AMD EPYC).", "r²SCAN+rVV10 levels on a fine mesh in VASP (24 atoms): 403 s on 16 vCPUs (AMD EPYC).", "PBEsol relaxation under constant forces in VASP (24 atoms): 497 s on 16 vCPUs (AMD EPYC).", "PBEsol levels on a fine mesh in VASP, 2 runs (24 atoms): 454 to 601 s each on 16 vCPUs (AMD EPYC).", "LDA relaxation in VASP (24 atoms): 352 s on 16 vCPUs (AMD EPYC).", "LDA forces on displaced atoms in VASP, 3 runs (24 atoms): 116 to 1,184 s each on 16 vCPUs (AMD EPYC).", "LDA permittivity and Born charges by perturbation theory in VASP (24 atoms): 1,228 s on 16 vCPUs (Intel Xeon).", "LDA relaxation under constant forces in VASP (24 atoms): 309 s on 16 vCPUs (AMD EPYC).", "LDA levels on a fine mesh in VASP (24 atoms): 227 s on 16 vCPUs (Intel Xeon).", "HSE06 single point in VASP (24 atoms): 784 s on 32 vCPUs (AMD EPYC).", "dielectric-dependent hybrid single point in VASP (24 atoms): 649 s on 32 vCPUs (Intel Xeon)."]}